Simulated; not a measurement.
{"formula": "MnSi", "space_group": "P2_13", "property": "relaxed structure and ground state", "method": {"name": "HSEsol", "program": "dft", "in_general": "The crystal is relaxed with density functional theory in a plane-wave PAW code, using HSEsol, a hybrid of PBEsol with a quarter of exact exchange at short range, with spin. DFT starts from a learned potential's guess (PET-MAD or PET-OMat) where that lies near the starting structure, and from the starting structure too where the guess goes far. A few collinear magnetic orders are tried wherever a moment survives, and the relaxation keeps the starting symmetry unless such an order lowers it. All this is at 0 K, for perfectly ordered crystals, without zero-point energy, spin–orbit coupling, a Hubbard U or long-range dispersion forces. Here r²SCAN relaxes each crystal first and searches its magnetic orders. HSEsol then relaxes it again on a coarser k-mesh, and its energy is corrected to the usual mesh by the change that r²SCAN shows between the two. In HSE06, where we tested it, that leaves an error of about 2 meV per atom in an insulator, and up to 20 in a metal. Where both functionals give a crystal no moments and a gap of over 0.15 eV, and r²SCAN shows that the coarser mesh displaces its structure, that is corrected in the same way.", "caveats": ["In a magnetic alloy or element, HSEsol has several states of the d orbitals, and one of lower symmetry may lie below this one. In our tests in HSE06 one did in four of eight such metals, by 0.04 to 0.21 eV per atom. Opposed spins can themselves lower the symmetry and reach such a state, so the difference between the two orders may be off by as much.", "HSEsol keeps HSE06's screening length, which HSE06's authors chose partly by its agreement with 13 solids' measured band gaps."]}, "notes": ["In a magnetic alloy or element, HSEsol has several states of the d orbitals, and one of lower symmetry may lie below this one. In our tests in HSE06 one did in four of eight such metals, by 0.04 to 0.21 eV per atom. Opposed spins can themselves lower the symmetry and reach such a state, so the difference between the two orders may be off by as much.", "HSEsol began from r²SCAN's result, and ran on a coarser k-mesh. Its energy is corrected to the usual mesh by the change that r²SCAN shows between the two, which in a metal leaves it uncertain by 5 to 20 meV per atom."], "structure": {"cell": {"a": 4.65}, "sites": [["Mn", "4a", 0.11, 0.11, 0.11], ["Si", "4a", 0.4034, 0.4034, 0.4034]], "relaxed_in": "HSEsol", "starting_structure": "a measured one from the Crystallography Open Database", "before_relaxation": {"space_group": "P2_13", "cell": {"a": 4.556}, "sites": [["Mn", "4a", 0.1119, 0.1119, 0.1119], ["Si", "4a", 0.4038, 0.4038, 0.4038]]}}, "values": {"volume_Å3_per_atom": 12.56, "density_g_per_cm3": 5.49, "formation_energy_eV_per_atom": -0.107, "band_gap_eV": 0.0, "magnetic_order": "antiferromagnetic", "net_spin_moment_μB_per_formula_unit": 0.0, "largest_atomic_spin_moment_μB": 3.14}, "measured": ["Measured at an unlisted temperature: a = 4.556 Å (Jørgensen and Rasmussen, Powder Diffraction, 1991; COD 9013972). The relaxed volume is 6.3% larger. In the measured cell, the relaxed fractional coordinates put every atom within 0.02 Å of its measured place."], "notes_on_the_results": {"notes": ["Relaxed MnSi: space group P2_13, 8 atoms in the primitive cell, 12.56 Å³ per atom, 5.49 g/cm³", "Neighbours: Mn has 7 Si (1 at 2.36, 3 at 2.46 and 3 at 2.57 Å) and 6 Mn at 2.85 Å. Si has 7 Mn (1 at 2.36, 3 at 2.46 and 3 at 2.57 Å). The shortest Si–Si distance is 2.87 Å.", "Formation energy: −0.107 eV per atom, from antiferromagnetic δ-Mn (space group Im-3m, not its usual form) and Si (space group Fd-3m).", "Magnetism: antiferromagnetic, with no net moment. Spins are opposed in 1/3 of the Mn–Mn pairs at 2.85 Å. The moments within atomic spheres, whose radii are about 0.4 of each atom's shortest bond and so grow with it, are Mn ±3.14 and ±2.96; Si ±0.10 and ±0.02 μB. r²SCAN searched the magnetic orders from 14 collinear starts, and its best with opposed spins was then relaxed in HSEsol, as were parallel spins. In HSEsol it lies 9.2 meV per Mn below them, give or take 40 on these k-meshes, which is too little to rank them. In r²SCAN itself, the best order with opposed spins lies 59 meV per Mn above parallel spins.", "This order strains the crystal by up to 1.4% and shifts atoms by up to 0.04 Å, which is averaged out in the structure above.", "r²SCAN had relaxed the crystal to 11.82 Å³ per atom.", "Band gap (HSEsol): none, so it is a metal."]}, "run_times": {"this_calculation": ["r²SCAN single point, 8 runs: from 4 s (8 atoms, 432 k-points, light settings) to 60 s (8 atoms, 1,024 k-points, spin-polarised) on 4 vCPUs, summing to 3.3 min.", "r²SCAN single point, 13 runs (spin-polarised): from 14 s (8 atoms, 432 k-points, light settings) to 2.5 min (16 atoms, 216 k-points, light settings) on 16 vCPUs, summing to 11 min.", "r²SCAN relaxation, 3 runs (spin-polarised): from 27 s (8 atoms, 432 k-points, 5 steps) to 3.9 min (16 atoms, 200 k-points, 5 steps) on 16 vCPUs (Intel Xeon), summing to 7.7 min.", "HSEsol single point, 6 runs (spin-polarised): from 31 s (8 atoms, 128 k-points) to 9.7 min (16 atoms, 64 k-points) on 16 vCPUs (AMD EPYC), summing to 17 min.", "HSEsol relaxation, 2 runs (spin-polarised, 6 steps): 2.5 min (8 atoms, 128 k-points) and 16 min (16 atoms, 64 k-points) on 16 vCPUs (AMD EPYC).", "Together these used 15 vCPU-hours."]}}